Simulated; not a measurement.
{"formula": "Ag2MgGeO4", "space_group": "I-4", "property": "point defect", "of": {"defect": "F on O's site"}, "method": {"name": "HSE06 supercell at one k-point, with the atoms held where r²SCAN left them after a search in PBEsol, and corrected for its size", "program": "VASP 6.6.1, with our DFT code for the band gap and the permittivities, and pydefect 0.10.1 for the correction", "known_error": "Twenty donors' levels were 0.13 eV from measured ones on average, but the eight deeper than 0.1 eV were 0.3 off and the worst 1.2."}, "notes": ["Charges from +1 to −1 were calculated, in a supercell of 64 atoms whose images lie 10.1 Å apart. There, at one mean-value k-point, away from Γ, VASP relaxed eleven defect structures with PBEsol, and then, with r²SCAN, the best at each charge that the defect held. A relaxation stops, often at its first step in the second functional, once it is predicted to gain under 4 meV more in the first or 8 meV in the second, and that gain is counted. One that runs out of steps may have up to 50 meV left. The size correction (after Kumagai and Oba) uses a static permittivity of 8.4 to 12.4 by axis.", "Only the nearest neighbours are listed, so longer bonds may be left out.", "A shallow level's depth isn't the hybrid's own, since the model takes its mass and permittivity from the study in r²SCAN.", "The remaining notes are on the crystal's structure and ground state.", "r²SCAN puts Cu's and Ag's filled d levels too high, so such a compound's gap is typically 0.8 to 1.5 eV too narrow, and can close."], "caution": "Some of these results are doubtful; see the notes after them.", "structure": {"cell": {"a": 5.054, "c": 8.599}, "sites": [["Ag", "2a", 0, 0, 0], ["Ag", "2c", 0, 0.5, 0.25], ["Mg", "2b", 0, 0, 0.5], ["Ge", "2d", 0, 0.5, 0.75], ["O", "8g", 0.1624, 0.2665, 0.6324]], "relaxed_in": "r²SCAN", "starting_structure": "a calculated one from the Alexandria database"}, "values": {"host_band_gap_eV": 1.98, "stable_charges": [1, 0], "transition_levels": [{"charges": "+1/0", "above_valence_band_eV": 1.93, "below_conduction_band_eV": 0.05, "kind": "shallow donor"}]}, "ground_state": {"method": "r²SCAN", "program": "our DFT code", "energy_above_hull_meV_per_atom": 42, "magnetic_order": "none"}, "notes_on_the_results": {"notes": ["VASP then ran HSE06 on two of the defect's structures and on the perfect cell, with the atoms held. Those are the states that were stable in r²SCAN or might become so, and the hybrid hasn't tested any other charge. The valence-band top is the perfect cell's highest level, moved by r²SCAN's step from its k-point to the true top, and the gap of 2.0 eV is HSE06's by our DFT code.", "As the Fermi level rises through the gap, the defect's charge goes from +1 to 0. (+1/0) is shallow: no deeper state of its electron was found, and a hydrogen-like model with a calculated band mass of 0.31 free-electron masses binds it by roughly 0.047 eV. No negative state was found to be stable in the gap.", "Counting from the valence-band top, the study from r²SCAN's energies, in the same gap, has (+1/0) shallow, about 0.047 eV from the conduction-band bottom by a hydrogen-like model.", "At a charge of +1, it has 1 Ge at 1.86 Å and 1 Mg at 1.96 Å, where O had 1 Ge at 1.76 Å, 1 Mg at 1.95 Å and 1 Ag at 2.37 Å (of which 1 Ag is now 2.82 Å away).", "In HSE06 some of the charge is in a band at a charge of 0, so that state is left out.", "At a charge of −1 the extra electrons spread widely from each of the search's usual starting structures that settled in PBEsol, whose conduction band lies too low. So four distorted starting structures were relaxed again at a k-point where that band lies 0.97 eV higher. The lowest structure that kept those electrons localised was relaxed in r²SCAN at the usual k-point, and kept them there too.", "These further numbers aren't settled. A state at a charge of 0 isn't counted, since some of the charge is in a band. If it is counted, then by HSE06's own states, at +1 and 0, (+1/0) lies 0.37 eV inside the conduction band. The energy of so spread an electron depends on the cell. At its one k-point, the perfect crystal's lowest empty level lies 0.72 eV above the conduction-band bottom, and the electron gains up to 0.15 eV by exchange with itself."]}, "run_times": {"this_property": ["Our DFT code, r²SCAN single point (8 atoms, 75 k-points): 3 s on 4 vCPUs (AMD EPYC 9R05).", "Our DFT code, HSE06 single point with band energies (8 atoms, 128 k-points, bands at 1 k-point): 35 s on 16 vCPUs (Intel Xeon).", "Our DFT code, r²SCAN single point with band energies (8 atoms, 6×6×6 k-mesh, bands at 4 k-points): 6 s on 4 vCPUs (Intel Xeon 6975P-C).", "Our DFT code, r²SCAN DFPT Γ-point phonons, permittivity and Born charges with their ground state (8 atoms, 6×6×6 k-mesh, further k-points of its own for the field's response): 1.9 min on 4 vCPUs (AMD EPYC 9R45).", "pydefect, finite-size charge corrections, 12 runs: 2 to 3 s each on 4 vCPUs (AMD EPYC), summing to 25 s.", "Its runs, timed or not, include those on the perfect crystal, and the semilocal search for the defect's structures."]}}